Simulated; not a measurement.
{"formula": "CoIr3Ga4", "space_group": "I4/mmm", "property": "electric field gradients and quadrupole couplings", "method": {"name": "r²SCAN", "program": "dft", "known_error": "These runs use the DFT code's usual PAW data, as the ground state did."}, "notes": ["The gradients are for atoms at rest. Vzz is the tensor's principal value of largest size. A coupling is the size of eQVzz/h, for the isotope's tabulated quadrupole moment Q (Stone, IAEA, INDC(NDS)-0833, 2021). A site's number counts its element's sites in the structure's order.", "Spin–orbit coupling is left out, which can move the gradients at and beside Ir. In our tests it moved some heavy elements' by next to nothing, and Bi's in Bi₂Se₃ by over half.", "The gradients are those of the magnetic state, whose order, uneven filling of the orbitals or slight distortion can give a site a gradient or an asymmetry that the structure's symmetry forbids. Where it makes a site's atoms differ, the largest is given. An NQR line leaves out the hyperfine field of that order, which would split it.", "The remaining notes are on the crystal's structure and ground state.", "r²SCAN puts the magnetic metals Cr, Fe and Co too low in energy beside many of their compounds, so one that has been made can seem unstable, most of all where that element is among its competing phases.", "r²SCAN can give a metal moments that are too large, or that the real one lacks, and can choose the wrong order."], "caution": "Some of these results are doubtful; see the notes after them.", "structure": {"cell": {"a": 4.208, "c": 12.173}, "sites": [["Co", "2a", 0, 0, 0], ["Ir", "2b", 0, 0, 0.5], ["Ir", "4e", 0, 0, 0.2478], ["Ga", "8g", 0, 0.5, 0.1214]], "relaxed_in": "r²SCAN", "starting_structure": "a calculated one from the Alexandria database"}, "values": {"sites": {"Co": {"Vzz_1e21_V_per_m2": 1.25, "asymmetry": 0.02, "isotope": "59Co", "quadrupole_coupling_size_MHz": 12.6, "highest_NQR_line_MHz": 2.71}, "Ir1": {"Vzz_1e21_V_per_m2": 5.61, "asymmetry": 0.25, "Vzz_axis": "along c", "isotope": "191Ir", "quadrupole_coupling_size_MHz": 111, "highest_NQR_line_MHz": 55.9}, "Ir2": {"Vzz_1e21_V_per_m2": 0.81, "asymmetry": 0.15, "Vzz_axis": "along c", "isotope": "191Ir", "quadrupole_coupling_size_MHz": 16.0, "highest_NQR_line_MHz": 8.02}, "Ga": {"Vzz_1e21_V_per_m2": 1.45, "asymmetry": 0.37, "isotope": "69Ga", "quadrupole_coupling_size_MHz": 5.98, "highest_NQR_line_MHz": 3.05}}}, "ground_state": {"method": "r²SCAN", "program": "dft", "energy_above_hull_meV_per_atom": 35, "magnetic_order": "antiferromagnetic"}, "notes_on_the_results": {"notes": ["At Ir1, a coarser mesh of k-points changes the gradient by 8%.", "At Ir2, a coarser mesh of k-points changes the gradient by 19%.", "By Löwdin's projections in the DFT code, Ir1's d orbitals hold 8.20 electrons, and dxy + dx²−y² − (dxz + dyz)/2 − dz² is +0.03, with z along the axis of Vzz; Ir2's d orbitals hold 8.14 electrons, and dxy + dx²−y² − (dxz + dyz)/2 − dz² is −0.05, with z along the axis of Vzz. These counts move charge from anions to cations, so they compare only between sites with like neighbours, and to about 0.03 electron. A positive imbalance makes Vzz more positive, but uneven p orbitals, which aren't counted, often outweigh it.", "The gradient at Ir1 and Ir2 is less sure than the known error says.", "At Co and Ga, a coarser mesh of k-points may change the gradient by up to a quarter, or by 0.04 × 10²¹ V/m² where it is small."]}, "run_times": {"this_property": ["r²SCAN single point with electric field gradients (16 atoms, 972 k-points, spin-polarised): 80 s on 16 vCPUs (Intel Xeon).", "r²SCAN single point with electric field gradients on a coarser k-mesh as a check (16 atoms, 400 k-points, spin-polarised): 94 s on 16 vCPUs (Intel Xeon).", "r²SCAN single point (16 atoms, 400 k-points, spin-polarised): 64 s on 16 vCPUs (AMD EPYC).", "Together these used 63 vCPU-minutes."]}}